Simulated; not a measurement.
{"title": "Diffusion of Cd through HfB₂, as an interstitial", "series": ["Cd in conducting borides, oxides and phosphides, between the sites", "Guests in HfB₂, between the sites"], "method": "Plane-wave PAW DFT in our DFT code, in a neutral periodic cell of the ideal crystal, of fixed size, at 0 K, with no zero-point energy or spin–orbit coupling. The learned potentials PET-MAD-S 1.6 and PET-OMat-S 1.0 proposed starting structures, and give none of the values. r²SCAN relaxed them with quicker settings: a 2×2×2 k-mesh, a smearing of 0.2 eV, coarser grids, larger cores for a host's late metals, and plane waves that fade out around 390 eV. r²SCAN's energies are single points at those structures, on a 5×5×5 mesh (interpolated from a coarser one) with that cutoff at 390 eV and a search for lower electronic and magnetic states, and are extrapolated from a smearing of 0.1 eV to none. PBEsol, RPBE and optB86b-vdW gave single points on the coarse mesh, with spin only where r²SCAN has moments and with those structures stretched to each one's own lattice, and take r²SCAN's correction for the mesh.", "search": "As the barrier was high, each potential led a search of its own. In the one that is kept, the potential found 23 forms and tried 212 paths between them. Over both, r²SCAN made 56 relaxations, screened the saddles that could matter by single points, and made 49 climbing-image elastic bands, from bent starts. No saddle's vibrations were calculated. The search lets the guest push out a host atom that stays near, but adds no other defect to the ideal crystal. This is diffusion through the perfect lattice, while in a real film grain boundaries are often much faster.", "definitions": "The migration barrier is the highest saddle of the lowest path found on which the guest can travel without end, over the defect's lowest form. The highest saddle over the guest's own element is the solution energy plus the barrier. The guest comes from hexagonal close-packed Cd. A relaxation volume is by how much the defect would swell the crystal at a fixed shape (which the bulk modulus also assumes), and directions are on the conventional cell's three axes.", "known_errors": "Interstitials' barriers in compounds haven't been checked against measurements. In tests, a final mesh 1.6 times as dense moved 9 barriers by 0.01 eV on average (0.4% of their size, and 0.03 eV at most), and 21 vacancies' formation energies by 0.03 eV on average (1.4% of their size, and 0.13 eV at most). Cells of twice the size moved 14 barriers by 0.09 eV on average (3.0% of their size, and 0.39 eV at most), and 12 vacancies' formation energies by 0.07 eV on average (2.3% of their size, and 0.29 eV at most). VASP in our DFT code's place moved 7 barriers by 0.01 eV on average (0.3% of their size, and 0.02 eV at most), and 4 vacancies' formation energies by 0.01 eV on average (0.3% of their size, and 0.02 eV at most). The search can miss a lower path or form. Of 53 routes that a test searched again, twice as hard and with other potentials, 4 ended with a saddle or a resting form over 0.1 eV lower, and 2 with one that much higher, by up to 23% of the barrier. ", "host": {"name": "HfB₂", "structure": "AlB₂ type", "space_group": "P6/mmm (191)", "r²SCAN lattice constants, Å": [3.137, 3.137, 3.479], "r²SCAN bulk modulus, GPa": 258, "supercell": "192 sites, at least 12.55 Å from their images", "formation energy, eV per atom": {"r²SCAN": -1.07, "PBEsol": -1.08, "RPBE": -0.98, "optB86b-vdW": -1.04}, "r²SCAN mean Bader charges, e": {"Hf": 1.7, "B": -0.85}, "r²SCAN chemical potentials, in eV from the pure elements'": {"Hf-rich": {"Hf": 0.0, "B": -1.6}, "B-rich": {"Hf": -3.21, "B": 0.0}}}, "values": {"migration barrier, eV": {"r²SCAN": 4.44, "PBEsol": 4.65, "RPBE": 4.18, "optB86b-vdW": 4.47}, "solution energy, eV": {"r²SCAN": 12.28, "PBEsol": 12.07, "RPBE": 11.89, "optB86b-vdW": 11.89}, "highest saddle over the guest's own element, eV": {"r²SCAN": 16.72, "PBEsol": 16.72, "RPBE": 16.07, "optB86b-vdW": 16.35}, "directions": "That barrier is for travel within the (0 0 1) plane or any equivalent.", "migration barrier in all three dimensions (an upper bound), eV": {"r²SCAN": 4.87, "PBEsol": 4.66, "RPBE": 4.79, "optB86b-vdW": 4.73}, "with the guest never resting on a host atom's site": {"lowest such form over the lowest of all, eV": {"r²SCAN": 4.65, "PBEsol": 4.45, "RPBE": 4.63, "optB86b-vdW": 4.53}, "migration barrier from that form, eV": {"r²SCAN": 0.25, "PBEsol": 0.24, "RPBE": 0.26, "optB86b-vdW": 0.23}}, "agreement": "r²SCAN, PBEsol, RPBE and optB86b-vdW put the migration barrier from 4.18 to 4.65 eV, a spread of 11% of r²SCAN's value."}, "rates": {"about": "Each is log₁₀ of a rate in s⁻¹, as ν exp(−E/kT) with that functional's energy. ν is 3.4 THz, the frequency in a sine-shaped well of the limiting hop's r²SCAN height, length and mass. That leaves out the entropy and the number of equivalent hops, which can add two or more decades, and an error of 0.1 eV is 0.75 decades at 400 °C.", "one interstitial's passages over the highest saddle": {"100 °C": {"r²SCAN": -47.5, "PBEsol": -50.3, "RPBE": -44.0, "optB86b-vdW": -47.8}, "400 °C": {"r²SCAN": -20.7, "PBEsol": -22.3, "RPBE": -18.8, "optB86b-vdW": -20.9}, "800 °C": {"r²SCAN": -8.3, "PBEsol": -9.3, "RPBE": -7.1, "optB86b-vdW": -8.4}}}, "the lowest form, in r²SCAN": {"form": "The guest is on a site of B, 0.03 Å from its centre. Empty or shared site: B (1.8 Å from the guest). An atom of B (2.1 Å from the guest) lies off the sites, 1.43 Å from an atom of B. An atom of B (2.1 Å from the guest) lies off the sites, 1.43 Å from an atom of B.", "guest's nearest atoms' distances, Å": {"B": [2.08, 2.08, 2.13, 2.14], "Hf": [2.64, 2.64, 2.68, 2.68, 2.68, 2.68]}, "guest's moment, μB": 0.0, "relaxation volume, Å³": 30.6, "atoms around the guest (x y z from it, Å)": "B -1.80 1.04 0.00; B 1.80 1.04 0.00; B 0.71 -2.01 0.00; B -0.72 -2.01 0.00; Hf 0.00 1.91 -1.83; Hf 0.00 1.91 1.83; Hf -1.71 -0.90 -1.84; Hf -1.71 -0.90 1.84; Hf 1.72 -0.90 1.84; Hf 1.72 -0.90 -1.84; B -1.60 2.76 0.00; B 1.61 2.76 0.00; B -3.23 0.04 0.00; B 3.23 0.04 0.00; B 1.97 -2.81 0.00; B -1.98 -2.81 0.00; B 0.00 0.02 -3.47; B 0.00 0.02 3.47"}, "the highest saddle, in r²SCAN": {"on a hop in which": "the guest moves 1.03 Å, an atom of B moves 0.94 Å and an atom of B moves 0.94 Å", "guest's nearest atoms' distances, Å": {"B": [2.26, 2.27, 2.42, 2.43, 2.7, 2.71], "Hf": [2.56, 2.58, 2.65, 2.82]}, "guest's Bader charge, e": -0.19, "guest's Bader volume, Å³": 15.0, "guest's moment, μB": 0.0, "relaxation volume, Å³": 34.5, "atoms around the guest (x y z from it, Å)": "B 1.73 1.31 -0.64; B 0.26 2.16 -0.63; B 0.73 -2.31 0.06; B -2.38 -0.51 0.06; Hf -0.86 -1.47 -1.90; Hf -0.85 -1.45 1.96; Hf 0.86 1.52 2.00; B 2.61 0.55 0.42; B -0.84 2.55 0.42; Hf 0.72 1.28 -2.41; Hf 2.30 -1.27 -1.67; Hf -2.27 1.37 -1.67; Hf 2.33 -1.33 1.84; Hf -2.33 1.37 1.84; B -0.80 -3.17 0.06; B -2.37 -2.27 0.06; B 2.53 2.35 0.38; B 0.75 3.38 0.38"}, "path": {"about": "Energies here are r²SCAN's with the quicker settings, over form A, which is the lowest with the final ones. These hops can be repeated without end, and each round advances the guest by 1.57 Å along [1 0 0] on average.", "forms": {"A": {"energy, eV": 0.0, "form": "The guest is on a site of B, 0.03 Å from its centre. Empty or shared site: B (1.8 Å from the guest). An atom of B (2.1 Å from the guest) lies off the sites, 1.43 Å from an atom of B. An atom of B (2.1 Å from the guest) lies off the sites, 1.43 Å from an atom of B."}, "B": {"energy, eV": 0.38, "form": "The guest is on a site of B, 0.01 Å from its centre. Empty or shared site: B (1.8 Å from the guest). An atom of B (2.1 Å from the guest) lies off the sites, 1.51 Å from an atom of B. An atom of B (2.1 Å from the guest) lies off the sites, 1.51 Å from an atom of B."}, "C": {"energy, eV": 0.84, "form": "The guest is on a site of B, 0.06 Å from its centre. An atom of B (2.2 Å from the guest) lies off the sites, 1.72 Å from an atom of B."}, "D": {"energy, eV": 0.69, "form": "The guest is on a site of B, 0.09 Å from its centre. An atom of B (2.5 Å from the guest) lies off the sites, 1.51 Å from an atom of B."}, "E": {"energy, eV": 0.31, "form": "The guest is on a site of B, 0.13 Å from its centre. Empty or shared site: B (3.0 Å from the guest). An atom of B (2.5 Å from the guest) lies off the sites, 1.49 Å from an atom of B. An atom of B (3.4 Å from the guest) lies off the sites, 1.49 Å from an atom of B."}, "F": {"energy, eV": 4.0, "form": "The guest is on a site of B, 0.4 Å from its centre. Empty or shared site: B (1.4 Å from the guest). An atom of B (2.2 Å from the guest) lies off the sites, 1.5 Å from an atom of B. An atom of B (2.4 Å from the guest) lies off the sites, 1.55 Å from an atom of B."}}, "hops": [{"from": "A", "to": "B", "in which": "an atom of B moves 1.05 Å and an atom of B moves 1.04 Å", "top, eV": 0.88}, {"from": "B", "to": "C", "in which": "an atom of B moves 1.3 Å", "top, eV": 1.06}, {"from": "C", "to": "D", "in which": "an atom of B moves 1.31 Å", "top, eV": 0.95}, {"from": "D", "to": "C", "in which": "an atom of B moves 1.31 Å", "top, eV": 0.95}, {"from": "C", "to": "B", "in which": "an atom of B moves 1.3 Å", "top, eV": 1.06}, {"from": "B", "to": "A", "in which": "an atom of B moves 1.05 Å and an atom of B moves 1.04 Å", "top, eV": 0.88}, {"from": "A", "to": "E", "in which": "an atom of B moves 0.96 Å and an atom of B moves 0.85 Å", "top, eV": 0.92}, {"from": "E", "to": "F", "in which": "an atom of B moves 1.69 Å", "top, eV": 4.01}, {"from": "F", "to": "F", "in which": "the guest moves 1.03 Å, an atom of B moves 0.94 Å and an atom of B moves 0.94 Å", "top, eV": 4.34}, {"from": "F", "to": "E", "in which": "an atom of B moves 1.69 Å", "top, eV": 4.01}, {"from": "E", "to": "A", "in which": "an atom of B moves 0.96 Å and an atom of B moves 0.85 Å", "top, eV": 0.92}]}, "run_times": ["r²SCAN relaxation of the perfect supercell, in our DFT code (192 atoms): 156 s on 16 vCPUs (AMD EPYC).", "r²SCAN single points at the full cutoff, on the fine mesh with a search for lower electronic states, and on the coarse mesh, in our DFT code (192 atoms): 618 s on 32 vCPUs (AMD EPYC).", "single points in PBEsol, RPBE, optB86b-vdW, in our DFT code (192 atoms): 311 s on 8 vCPUs (AMD EPYC).", "relaxations of a reference crystal or molecule in each functional, in our DFT code, 8 runs (2 to 36 atoms): 8 to 49 s each on 8 vCPUs (AMD EPYC, AMD EPYC 9755, Intel Xeon 6975P-C).", "a search for forms and paths with the learned potential PET-OMat-S 1.0, which only proposes structures (193 atoms): 4,306 s on 8 vCPUs (AMD EPYC).", "a stretch of the search for the lowest path, which is many r²SCAN relaxations and elastic bands, in our DFT code, 2 runs (193 atoms): 776 to 1,897 s each on one H100.", "a search for forms and paths with the learned potential PET-MAD-S 1.6, which only proposes structures (193 atoms): 13,266 s on 8 vCPUs (Intel Xeon).", "r²SCAN single points at the full cutoff, on the fine mesh with a search for lower electronic states, and on the coarse mesh, in our DFT code, 6 runs (193 atoms): 41 to 55 s each on one H100.", "single points in PBEsol, RPBE, optB86b-vdW, in our DFT code (193 atoms): 42 s on one H100."]}